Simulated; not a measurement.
{"title": "SnCl₂(g) → SnCl₂*, at neighbouring atoms of two dimers in one row (bare Ge and bare Ge) on Ge(001)-2×1", "sort": "addition to dangling bonds", "process": "epitaxy on Ge from the vapour, or its doping, pretreatment or contamination", "equation": "SnCl₂(g) → SnCl₂*", "surface": "Ge(001)-2×1: rows of dimers, eight to a cell. It is clean. The site is neighbouring atoms of two dimers in one row (Ge and Ge), which are bare. In the equation, * marks a group on the surface.", "molecules": ["tin dichloride"], "series": [{"series": "addition to dangling bonds, as the reaction changes (crystal: Ge; face: (001)-2×1; cover of the other sites: none; at neighbouring atoms of two dimers in one row (bare Ge and bare Ge))", "what_changes": "the reaction", "here": "SnCl₂(g) → SnCl₂*"}, {"series": "addition to dangling bonds, as the crystal changes (reaction: SnCl₂(g) → SnCl₂*; face: (001)-2×1; cover of the other sites: none; site: neighbouring atoms of two dimers in one row)", "what_changes": "the crystal", "here": "Ge, at neighbouring atoms of two dimers in one row (bare Ge and bare Ge)"}, {"series": "addition to dangling bonds, as the site changes (reaction: SnCl₂(g) → SnCl₂*; crystal: Ge; face: (001)-2×1; cover of the other sites: none)", "what_changes": "the site", "here": "at neighbouring atoms of two dimers in one row (bare Ge and bare Ge)"}], "method": {"slab": "The slab has 7 atomic layers, and was built at the bulk's r²SCAN+rVV10 lattice constants. Its lowest two layers are held, as is the underside's ending of H. The top's reconstruction and cover were chosen, and weren't tested against others. For this record DFT relaxed all but the 64 held atoms of the slab's 144 (Ge₁₁₂H₃₂), in a periodic cell of 16.00 by 16.00 Å at 90° (2.56 nm²) that is 27.5 Å high.", "dft": "Plane-wave PAW DFT in our DFT code, with a cutoff of 510 eV (around which the plane waves fade out), the single k-point (0.25, 0.25), Gaussian smearing of 0.02 eV and a dipole correction. Each gas is one molecule in a box, at the same cutoff. Structures were converged on r²SCAN+rVV10's own forces, to 0.03 eV/Å unless a doubt says otherwise, by our optimiser, in which a learned potential only chooses the next point. Each energy is then a single point with a search for lower electronic states, magnetic ones included. The values in HSE06-D3(BJ), rev-vdW-DF2 and RPBE are such single points on r²SCAN+rVV10's structures, and not those methods' own minima or saddles. RPBE has no dispersion term, so can put a state that dispersion binds, as it does a large adsorbed molecule, far too high.", "search": "Paths were searched with the potential PET-MAD (PET-MAD-S 1.6, learned from r²SCAN without spin), with D3(BJ) added. From 1 choice of reacting atoms it relaxed 98 poses with the bonds half made, tried to climb from 7 of them to saddles, and drove the bonds from 10 other starts, and found 8 paths, repeats included. 2 of the lowest paths were then tried in DFT. The record gives one that runs downhill from the gas if there is one, and otherwise the lowest, preferring those without side reactions. Each saddle has a negative curvature in DFT, and was followed down on both sides. A lower path, or another reaction altogether, may exist. Any barrier between the gas and the path's start wasn't searched for in DFT.", "zero_point_terms": "They are harmonic, from the vibrations of 10 atoms at and around the reacting bonds, with all the others held. Each is for r²SCAN+rVV10's own states, and needn't suit a method whose value is between others. ", "warnings": "The optimiser's points go through the program's interface for dynamics, which can warn of a trajectory's energy whenever the search jumps to an unrelated structure. A real change of electronic state at a given structure shows against its single point, and is then listed as a doubt."}, "known_errors": ["This sort of step missed our check against measurements. Against the measured activation energy of acetylene's sticking on Si(001), with zero-point terms added and the lowest of our mechanisms, r²SCAN+rVV10 was 0.50 eV too low (311% of its size). On the same structures the error was 0.48 eV (302%) in HSE06-D3(BJ), 0.41 eV (255%) in rev-vdW-DF2, 0.01 eV (6%) in RPBE. An apparent activation energy of sticking is only a rough measure of the saddle's energy from the gas.", "In 94 random steps of this kind, a second search with two to four times the tries found a path more than 0.1 eV lower, or one with no barrier, in 6, where barriers averaged 1.0 eV. Six slower ones hadn't ended, and neither search can find a mechanism that wasn't among its routes.", "On our structures, mostly of non-metals, VASP's single points repeated 133 of r²SCAN+rVV10's barriers to 0.008 eV on average (1% of their mean size), and 159 reaction energies to 0.012 eV (1%). A finer k-mesh moved such values by under 0.01 eV on average (under 1%), and by 0.17 eV at most.", "Energies are electronic ones, extrapolated to no smearing, with no zero-point, thermal or entropy terms and no spin–orbit coupling. They hold for this slab and coverage, and the slab's size wasn't varied for this case."], "doubts": ["Some of these results are doubtful; see the notes after them."], "reacting_bonds": {"site_and_mechanism": "the Sn atom bridges the two sites", "bonds_to_form": ["Sn145–Ge11", "Sn145–Ge15"]}, "outcome": "One saddle was found on the path.", "values": [{"quantity": "barrier", "definition": "The energy of the saddle less that of the path's start.", "eV": null, "withheld_because": ["In the path's start a Cl of the gas has partly passed to the surface, so this rise includes its return."]}, {"quantity": "saddle's energy from the gas", "definition": "The energy of the saddle less that of the reactants apart. It's negative where the saddle lies below the gas's level.", "eV": {"r²SCAN+rVV10": -1.61, "HSE06-D3(BJ)": -1.71, "rev-vdW-DF2": -1.32, "RPBE": -0.69}, "agreement": "The slab's 3 methods with dispersion agree on the sign, and span 0.39 eV, or 24% of r²SCAN+rVV10's value. RPBE, without dispersion, has the same sign as r²SCAN+rVV10.", "zero_point_term_to_add_eV": {"r²SCAN+rVV10": 0.02}}, {"quantity": "reverse barrier, with further reactions", "definition": "The energy of the saddle less that of the path's end. It isn't that of the equation as written, since other bonds have changed too (in the path's end, Ge16–Cl146 and Ge27–Sn145 formed, and Sn145–Cl146 parted).", "eV": {"r²SCAN+rVV10": 0.51, "HSE06-D3(BJ)": 0.51, "rev-vdW-DF2": 0.43, "RPBE": 0.24}, "agreement": "The slab's 3 methods with dispersion span 0.08 eV, or 16% of r²SCAN+rVV10's value.", "zero_point_term_to_add_eV": {"r²SCAN+rVV10": -0.01}}, {"quantity": "adsorption energy, with a bond of the step's already formed", "definition": "The energy of the path's start less that of the reactants apart. In that state Ge15–Sn145 formed already, so the step has begun. Only places near the reacting sites were searched.", "eV": {"r²SCAN+rVV10": -2.15, "HSE06-D3(BJ)": -2.26, "rev-vdW-DF2": -1.81, "RPBE": -1.04}, "agreement": "The slab's 3 methods with dispersion agree on the sign, and span 0.45 eV, or 21% of r²SCAN+rVV10's value. RPBE, without dispersion, has the same sign as r²SCAN+rVV10.", "zero_point_term_to_add_eV": {"r²SCAN+rVV10": 0.03}}, {"quantity": "reaction energy, with further reactions", "definition": "The energy of the path's end less that of the reactants apart. It's negative where the step releases energy. The product is the minimum in which this path ends, and may not be the lowest. It isn't that of the equation as written, since other bonds have changed too (in the path's end, Ge16–Cl146 and Ge27–Sn145 formed, and Sn145–Cl146 parted).", "eV": {"r²SCAN+rVV10": -2.12, "HSE06-D3(BJ)": -2.23, "rev-vdW-DF2": -1.75, "RPBE": -0.93}, "agreement": "The slab's 3 methods with dispersion agree on the sign, and span 0.48 eV, or 23% of r²SCAN+rVV10's value. RPBE, without dispersion, has the same sign as r²SCAN+rVV10.", "zero_point_term_to_add_eV": {"r²SCAN+rVV10": 0.03}}], "notes": ["In the potential, 5 of the 8 paths that were found reached the product with no saddle.", "The first search's path had its top at -1.61 eV from the reactants apart in r²SCAN+rVV10, and a saddle at which none of the step's bonds was clearly changing. So the search was repeated from another seed. That gave a path whose saddles and end reach -1.52 eV, and whose last energy, with any further reactions, is -1.52 eV. It was less sound or not clearly better, so this record gives the first. The first's last energy is -2.12 eV.", "No rate is given, since the barrier or the vibrations that were calculated don't support one."], "states": {"about": "All of these are r²SCAN+rVV10's, unless a key names another method. An atom's number is its place in the cell, and a bonded neighbour is any atom within about 1.3 times the sum of the covalent radii, which at a saddle can be a mere contact. Energies count from the surface before the step, with any arriving gas far away. An imaginary wavenumber is from DFT's curvature along a direction that the optimiser's model gave, so its size is a lower limit. Bader's charges are left out where their basins were doubtful, and on a slab with covalent bonds between like atoms, where their signs can mislead. Löwdin's are on another scale, and are too positive by the electrons that their orbitals miss, as their mean shows. A slab's gap and edges are those of the whole thin slab at its k-points, surface states and underside included, so they aren't the material's own. Those points omit Γ, so they can overstate even the slab's gap, and serve only to compare states. Where a molecule has no bound empty level, its LUMO is a state of its box. The dipole is the whole cell's, and is positive where its positive end is on top.", "in_order": [{"state": "the surface before the step", "is": "a minimum", "bonded_neighbours_Å": {"Ge11": "Ge27 2.44, Ge23 2.44, Ge12 2.53", "Ge15": "Ge27 2.53, Ge16 2.53, Ge31 2.53"}, "loewdin_charges_e": {"Ge11": 0.2, "Ge15": -0.09, "mean of all atoms": 0.03}, "gap_eV": {"r²SCAN+rVV10": 0.72, "HSE06-D3(BJ)": 1.07}, "band_edges_from_the_vacuum_eV": {"r²SCAN+rVV10": {"highest_filled": -5.14, "lowest_empty": -4.41}, "HSE06-D3(BJ)": {"highest_filled": -5.23, "lowest_empty": -4.15}}, "dipole_e_Å": -0.1}, {"state": "the arriving gas", "is": "a molecule of SnCl₂", "bonded_neighbours_Å": {"Sn145": "Cl146 2.37, Cl147 2.37"}, "loewdin_charges_e": {"Sn145": 0.79, "mean of all atoms": 0.04}, "homo_lumo_gap_eV": {"r²SCAN+rVV10": 3.53, "HSE06-D3(BJ)": 4.16}}, {"state": "the adsorbed complex", "is": "a minimum off the path, the lowest that was found with the gas whole, which may lie at another site", "energy_eV": -0.97, "lengths_Å": {"Sn145–Ge11": 2.76, "Sn145–Ge23": 3.87}}, {"state": "the path's start", "is": "a minimum", "energy_eV": -2.15, "lengths_Å": {"Sn145–Ge11": 5.59, "Sn145–Ge15": 2.72}, "bonded_neighbours_Å": {"Ge11": "Ge23 2.44, Ge27 2.45, Ge12 2.52", "Ge15": "Ge31 2.44, Ge27 2.45, Ge16 2.50, Sn145 2.72", "Sn145": "Cl147 2.59, Cl146 2.63, Ge15 2.72"}, "loewdin_charges_e": {"Ge11": 0.2, "Ge15": -0.1, "Sn145": 0.54, "mean of all atoms": 0.03}, "gap_eV": {"r²SCAN+rVV10": 0.77, "HSE06-D3(BJ)": 1.12}, "dipole_e_Å": 0.05, "other_bonds_since_the_reactants": "Ge3–Cl147 and Ge16–Cl146 formed"}, {"state": "the saddle", "is": "a saddle", "energy_eV": -1.61, "lengths_Å": {"Sn145–Ge11": 3.11, "Sn145–Ge15": 2.68}, "imaginary_wavenumber_per_cm": 28, "bonded_neighbours_Å": {"Ge11": "Ge27 2.46, Ge23 2.49, Ge12 2.57, Sn145 3.11", "Ge15": "Ge27 2.45, Ge31 2.45, Ge16 2.51, Sn145 2.68", "Sn145": "Cl147 2.39, Cl146 3.00, Ge15 2.68, Ge11 3.11"}, "loewdin_charges_e": {"Ge11": 0.07, "Ge15": -0.09, "Sn145": 0.65, "mean of all atoms": 0.03}, "gap_eV": {"r²SCAN+rVV10": 0.78, "HSE06-D3(BJ)": 1.14}, "dipole_e_Å": -0.49, "other_bonds_since_the_reactants": "Ge16–Cl146 formed, and Sn145–Cl146 parted"}, {"state": "the path's end", "is": "a minimum", "energy_eV": -2.12, "lengths_Å": {"Sn145–Ge11": 2.82, "Sn145–Ge15": 2.69}, "bonded_neighbours_Å": {"Ge11": "Ge23 2.48, Ge27 2.49, Ge12 2.59, Sn145 2.82", "Ge15": "Ge31 2.46, Ge27 2.49, Ge16 2.51, Sn145 2.69", "Sn145": "Cl147 2.42, Ge15 2.69, Ge11 2.82, Ge27 3.04"}, "loewdin_charges_e": {"Ge11": 0.03, "Ge15": -0.03, "Sn145": 0.55, "mean of all atoms": 0.03}, "gap_eV": {"r²SCAN+rVV10": 0.81, "HSE06-D3(BJ)": 1.16}, "dipole_e_Å": -0.3, "other_bonds_since_the_reactants": "Ge16–Cl146 and Ge27–Sn145 formed, and Sn145–Cl146 parted"}]}, "structures": {"about": "Positions in Å of the reacting groups and the atoms that hold them, with the vacuum along +z. The slab is periodic in its plane, so two bonded atoms may be printed a cell apart. The minima and saddles are r²SCAN+rVV10's.", "the path's start": "Ge3 8.98 15.93 15.17; Ge11 9.02 7.93 14.95; Ge12 11.40 7.99 15.77; Ge15 8.68 12.04 15.29; Ge16 11.17 12.05 15.06; Ge23 8.08 5.83 14.14; Ge27 8.06 10.01 14.07; Ge31 8.11 14.00 13.94; Sn145 8.74 12.65 17.94; Cl146 11.32 12.43 17.48; Cl147 8.32 15.16 17.43", "the saddle": "Ge3 9.04 16.10 14.98; Ge11 8.99 8.08 15.12; Ge12 11.48 8.02 15.77; Ge15 8.73 12.00 15.23; Ge16 11.23 11.96 15.12; Ge23 8.10 5.95 14.20; Ge27 8.10 10.03 13.91; Ge31 8.06 14.05 14.07; Sn145 8.80 10.30 17.29; Cl146 11.47 11.67 17.39; Cl147 7.52 11.04 19.16", "the path's end": "Ge3 9.05 16.09 14.97; Ge11 8.94 8.04 15.13; Ge12 11.45 8.03 15.79; Ge15 8.88 12.00 15.23; Ge16 11.39 11.99 15.17; Ge23 8.08 5.92 14.17; Ge27 8.13 10.04 13.89; Ge31 8.07 14.03 14.09; Sn145 8.13 10.06 16.93; Cl146 11.93 11.96 17.30; Cl147 5.74 10.46 17.01"}, "notes_on_the_results": {"doubts": ["By the path's end, Ge16–Cl146 and Ge27–Sn145 formed, and Sn145–Cl146 parted too. The equation doesn't show that, and the energies include it.", "One of the potential's lowest adsorbed complexes reacted as DFT relaxed it, by this step or another, so there may be a way with no barrier, or a deeper well before the saddle.", "At the saddle none of the step's own bonds is clearly forming or breaking: each is either well beyond a bond's length or little changed by the unstable mode, in which Cl147 moves most. So it's either a very loose saddle or that of another motion on the way, such as a group's turning. Values that rest on it are this path's, and a better path may lie lower."]}, "run_times": ["relaxations with the learned potential PET-MAD and D3(BJ) (144 atoms): 27 s on 8 vCPUs (AMD EPYC).", "r²SCAN+rVV10 relaxation in our DFT code, with the learned potential PET-MAD choosing the steps, 11 runs (144 to 149 atoms): 70 to 729 s each on 16 vCPUs (AMD EPYC, Intel Xeon).", "r²SCAN+rVV10 single point in our DFT code, with a search for lower electronic states, 14 runs (144 to 147 atoms): 153 to 1,200 s each on 16 vCPUs (AMD EPYC, AMD EPYC 9755, Intel Xeon, Intel Xeon 6975P-C).", "search for the step's paths with the learned potential PET-MAD and D3(BJ), 2 runs (147 atoms): 2,097 to 5,524 s each on 16 vCPUs (AMD EPYC, Intel Xeon).", "r²SCAN+rVV10 relaxation of a molecule in our DFT code, with the learned potential PET-MAD choosing the steps (3 atoms): 27 s on 8 vCPUs (AMD EPYC 9755).", "r²SCAN+rVV10 single point of a molecule in our DFT code, with a search for lower electronic states (3 atoms): 41 s on 8 vCPUs (Intel Xeon).", "r²SCAN+rVV10 search for saddles and their ends in our DFT code, with the learned potential PET-MAD choosing the steps, 2 runs (147 atoms): 496 to 5,229 s each on 16 vCPUs (AMD EPYC, Intel Xeon).", "rev-vdW-DF2 single point of a molecule in our DFT code, with a search for lower electronic states (3 atoms): 28 s on 8 vCPUs (Intel Xeon).", "RPBE single point of a molecule in our DFT code, with a search for lower electronic states (3 atoms): 9 s on 8 vCPUs (Intel Xeon).", "HSE06-D3(BJ) single point of a molecule in our DFT code, with a search for lower electronic states (3 atoms): 26 s on 8 vCPUs (Intel Xeon).", "rev-vdW-DF2 single point in our DFT code, with a search for lower electronic states (144 atoms): 159 s on 16 vCPUs (AMD EPYC).", "RPBE single point in our DFT code, with a search for lower electronic states (144 atoms): 130 s on 16 vCPUs (AMD EPYC).", "HSE06-D3(BJ) single point in our DFT code, with a search for lower electronic states (144 atoms): 44 s on one H200.", "rev-vdW-DF2 single points on 3 structures in our DFT code, with a search for lower electronic states (147 atoms): 1,140 s on 16 vCPUs (AMD EPYC 9755).", "RPBE single points on 3 structures in our DFT code, with a search for lower electronic states (147 atoms): 558 s on 16 vCPUs (AMD EPYC).", "a run of our DFT code that needed more memory, 2 runs (147 atoms): 492 to 924 s each on 16 vCPUs (AMD EPYC, AMD EPYC 9755).", "HSE06-D3(BJ) single points on 3 structures in our DFT code, with a search for lower electronic states (147 atoms): 114 s on one H100.", "r²SCAN+rVV10 force constants by finite differences in our DFT code, 6 runs (144 to 147 atoms): 954 to 3,698 s each on 16 vCPUs (AMD EPYC, Intel Xeon).", "r²SCAN+rVV10 force constants by finite differences in our DFT code (3 atoms): 81 s on 8 vCPUs (Intel Xeon).", "rev-vdW-DF2 single points on 2 structures in our DFT code, with a search for lower electronic states (147 atoms): 662 s on 16 vCPUs (AMD EPYC 9755).", "RPBE single points on 2 structures in our DFT code, with a search for lower electronic states (147 atoms): 273 s on 16 vCPUs (AMD EPYC).", "HSE06-D3(BJ) single points on 2 structures in our DFT code, with a search for lower electronic states (147 atoms): 2,902 s on 32 vCPUs (Intel Xeon)."]}